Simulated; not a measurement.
{"material": "amorphous SiO₂/largely crystalline HfO₂ with an oxide layer of 50% Sn and 50% Zr", "family": "dipole layers between amorphous silica and largely crystalline hafnia", "design": {"dopant": "Zr", "codopant": "Sn", "share": 50}, "added_cations_1e14_per_cm2": {"Sn": 3.63, "Zr": 3.63}, "method": "Learned potentials made this structure. NEP89 quenched the two films, and PET-MAD relaxed them, and then, with every mass set to 25 u, melted the middle of the stack at 5000 K, held it at 3200 K for 4.5 ps, cooled it to 1400 K in 9 ps and then to 100 K, and relaxed it. r²SCAN at 500 eV (PAW, Γ point, dipole correction) then relaxed it for up to 12 steps, towards 0.12 eV/Å. Atoms tagged 0 stayed where the potentials put them, and those tagged 2 moved as one body. The undoped stacks' and crystalline oxides' values were calculated beforehand in the DFT code, with the same PAW files. A threshold shift is the vacuum step of a blank, which is the same stack with a layer of HfO₂, less this stack's.", "check_against_measurements": "This method missed its check: for six elements, differences between mean shifts were 0.32 V off, where 0.25 was allowed and predicting no change gives 0.44. That supports a large change's direction, and not its size. The other quantities are unchecked. No measured shift was compared for Sn. No measured shift was compared for Zr.", "limits": "There is no silicon channel, gate metal or fixed charge, and the layer was put at the interface by hand. The potentials have no explicit long-range electrostatics. PET-MAD's energies favour large dipoles more than r²SCAN's do, so it probably exaggerates differences between layers. The slab's free faces can set its gap. The melt's height is fixed by an assumed volume for each oxide, which the added thickness mostly repeats.", "note": "This is one small glass. Its step scatters from glass to glass by 0.6 to 1.2 V, depending on the layer, so only the mean of many is a prediction. A state's shares are as the DFT code divides it among the atoms, and another division would give other shares.", "zero_of_the_shifts": "The blank only adds HfO₂ to HfO₂, which should shift nothing, yet its vacuum step lies 0.26 ± 0.05 V from that of the stack with no layer, for an unknown cause. So the zero of these shifts is unsure by about that much, and those from the blank were mostly more negative than the measured ones. This layer's mean shift is negative from the blank and positive from the stack with no layer, so the calculation doesn't show which way it moves a threshold.", "threshold_shift_of_all_cells_V": {"mean": -0.092, "standard_error": 0.066, "cells": 121, "mean_from_the_stack_with_no_layer": 0.193}, "r2SCAN": {"vacuum_step_hafnia_less_silica_eV": -1.769, "slab_gap_eV": 3.229, "highest_filled_state_shares": {"O": 0.94, "Si": 0.0, "Hf": 0.06, "Sn": 0.0, "Zr": 0.0}, "lowest_empty_state_shares": {"O": 0.53, "Si": 0.03, "Hf": 0.06, "Sn": 0.3, "Zr": 0.08}, "threshold_shift_V": 0.771, "largest_force_left_eV_per_angstrom": 0.086, "dopants": {"Sn": {"effective_coordination_number": 4.79, "oxygen_bond_angstrom": 2.021, "share_of_its_oxygens_on_Si": 0.58, "share_of_its_oxygens_on_Hf": 0.37}, "Zr": {"effective_coordination_number": 5.65, "oxygen_bond_angstrom": 2.126, "share_of_its_oxygens_on_Si": 0.5, "share_of_its_oxygens_on_Hf": 0.58}}, "Si_O_Si_bridges": 37, "oxygens_on_one_Si": 22, "O_O_bonds": 0}, "structure_from_the_learned_potentials": {"cell_angstrom": [10.5, 10.5, 30.0], "elements": "O O Si Si Si Si O Si O O O Si O O O O O O O O Si Si Si Si O O O O O O O Si O O O O O O Si O Si O O O Si Si Si Si O O Si Si Si O O O Si O O O O O O Si Si Si O O O O O O Hf O O O Hf O Hf O O Hf Hf O Hf O O O O Hf O Hf Hf O O O O O O O O O O O O O O O O Hf O O Hf Hf O Hf O O O O Hf Hf Hf O Hf Hf Hf Hf O O O O O O Hf O O O O Hf Hf O O Hf O O O O Sn O O Zr Sn O O O O O O Zr Zr Sn O Zr Sn O O O", "tags": "010000111110011101010010010000100010011011011011111011111011000100110000112111222221222122211122112221212111111212222112121212211211222112112121111111111111111111111111", "positions_angstrom": [[1.488, 1.186, 7.299], [3.728, 1.297, 10.515], [5.208, 3.607, 6.643], [2.001, 6.512, 8.864], [0.108, 1.765, 7.993], [2.524, 10.424, 7.073], [0.69, 8.753, 12.89], [8.743, 6.718, 15.2], [10.425, 6.4, 11.636], [3.353, 0.489, 13.113], [5.846, 5.618, 17.393], [10.142, 4.735, 8.293], [2.964, 9.984, 8.592], [8.563, 7.256, 10.121], [4.987, 7.424, 11.735], [5.52, 5.574, 20.8], [0.076, 7.246, 5.499], [7.262, 9.152, 11.311], [6.92, 10.474, 6.511], [4.802, 9.516, 10.429], [5.449, 0.636, 6.845], [6.545, 5.991, 6.784], [3.775, 4.355, 13.217], [3.738, 6.014, 6.508], [5.057, 3.62, 8.259], [6.531, 3.705, 10.273], [7.717, 6.801, 6.028], [5.443, 2.107, 6.166], [2.614, 6.814, 5.675], [1.752, 9.341, 6.141], [2.568, 7.054, 10.298], [5.653, 4.68, 9.322], [9.348, 0.839, 7.484], [1.266, 7.563, 7.868], [2.664, 9.173, 15.023], [9.539, 5.99, 7.472], [3.376, 6.123, 8.093], [1.252, 6.519, 13.985], [9.077, 5.872, 10.867], [9.103, 8.836, 6.614], [3.82, 6.44, 11.16], [0.065, 1.628, 9.6], [10.342, 3.314, 7.513], [9.764, 9.686, 10.529], [7.321, 2.476, 17.184], [9.23, 7.217, 6.428], [4.07, 1.585, 12.086], [5.648, 8.888, 11.629], [4.567, 5.346, 10.27], [9.276, 4.729, 9.693], [10.006, 0.783, 10.886], [4.172, 0.146, 9.47], [1.997, 8.323, 16.282], [8.78, 2.354, 16.522], [8.065, 5.27, 11.966], [2.438, 6.709, 16.331], [0.181, 7.214, 13.036], [7.96, 9.428, 8.708], [3.424, 3.031, 12.371], [8.548, 1.248, 11.444], [6.523, 4.466, 6.217], [3.907, 4.44, 6.08], [3.986, 0.092, 6.325], [8.422, 8.86, 10.143], [1.427, 7.761, 6.251], [8.323, 10.082, 7.282], [3.223, 4.337, 14.721], [3.24, 5.643, 12.422], [5.176, 6.732, 6.318], [1.083, 5.178, 8.904], [6.45, 5.825, 8.435], [5.37, 0.556, 8.465], [7.622, 8.624, 20.375], [2.907, 8.702, 17.612], [7.468, 4.296, 22.678], [0.665, 6.14, 18.58], [4.505, 10.176, 14.833], [1.392, 3.098, 19.48], [7.469, 8.077, 24.057], [0.474, 6.83, 22.476], [3.969, 4.302, 22.688], [5.719, 5.413, 22.962], [3.967, 8.08, 24.063], [1.095, 0.607, 17.841], [5.719, 0.168, 22.97], [0.469, 4.301, 22.688], [9.218, 1.531, 24.45], [5.647, 0.358, 20.793], [2.218, 1.536, 24.458], [3.968, 2.832, 24.081], [5.719, 1.533, 24.448], [0.554, 7.023, 20.382], [5.606, 4.451, 19.17], [3.886, 3.476, 18.971], [2.219, 9.228, 24.494], [2.218, 3.98, 24.501], [5.665, 9.63, 13.072], [2.402, 0.448, 20.847], [9.215, 3.976, 24.499], [0.471, 9.555, 22.678], [3.961, 1.583, 22.495], [7.857, 2.597, 13.64], [2.217, 6.786, 24.441], [5.723, 1.704, 12.349], [7.467, 1.578, 22.492], [2.108, 5.507, 20.808], [3.541, 0.851, 18.542], [5.686, 8.217, 19.961], [7.653, 5.56, 14.988], [2.318, 1.798, 16.939], [1.096, 1.43, 15.203], [3.957, 6.831, 22.477], [2.029, 9.91, 19.113], [0.47, 8.078, 24.062], [5.721, 9.224, 24.489], [2.219, 0.174, 22.975], [7.469, 9.551, 22.671], [9.005, 7.326, 19.928], [3.839, 1.17, 15.805], [3.967, 9.555, 22.678], [4.475, 7.148, 16.98], [0.468, 2.831, 24.082], [4.074, 1.627, 20.288], [9.22, 6.781, 24.43], [0.075, 3.349, 20.846], [9.219, 5.412, 22.962], [2.218, 5.418, 22.966], [4.131, 7.169, 20.465], [7.983, 8.96, 18.358], [5.722, 3.978, 24.5], [6.177, 3.073, 16.233], [8.528, 10.371, 20.694], [5.717, 6.784, 24.428], [0.47, 1.583, 22.495], [7.468, 2.829, 24.078], [9.902, 6.169, 16.23], [0.344, 8.73, 19.123], [9.217, 9.221, 24.488], [7.28, 3.351, 18.571], [5.913, 4.895, 15.406], [9.22, 0.168, 22.971], [0.682, 0.944, 11.992], [7.467, 6.825, 22.474], [2.195, 4.766, 18.77], [5.45, 4.385, 13.365], [9.385, 0.449, 14.023], [9.228, 7.299, 13.787], [3.816, 6.132, 18.751], [1.387, 5.115, 15.336], [5.282, 8.982, 16.481], [0.443, 8.623, 16.415], [1.19, 10.495, 13.629], [9.711, 2.315, 14.801], [5.766, 2.844, 20.504], [0.024, 4.018, 14.386], [6.69, 0.208, 15.079], [1.812, 3.88, 16.935], [7.016, 0.978, 17.902], [9.751, 5.151, 20.878], [9.702, 7.703, 17.762], [7.497, 0.566, 13.101], [7.117, 9.722, 16.76], [2.391, 8.16, 20.42], [7.332, 1.556, 20.135], [6.967, 3.632, 12.166], [4.856, 6.56, 15.204], [8.18, 7.992, 16.111], [9.047, 2.397, 20.386]]}, "structure_after_r2SCAN": {"cell_angstrom": [10.5, 10.5, 30.0], "elements": "O O Si Si Si Si O Si O O O Si O O O O O O O O Si Si Si Si O O O O O O O Si O O O O O O Si O Si O O O Si Si Si Si O O Si Si Si O O O Si O O O O O O Si Si Si O O O O O O Hf O O O Hf O Hf O O Hf Hf O Hf O O O O Hf O Hf Hf O O O O O O O O O O O O O O O O Hf O O Hf Hf O Hf O O O O Hf Hf Hf O Hf Hf Hf Hf O O O O O O Hf O O O O Hf Hf O O Hf O O O O Sn O O Zr Sn O O O O O O Zr Zr Sn O Zr Sn O O O", "tags": "010000111110011101010010010000100010011011011011111011111011000100110000112111222221222122211122112221212111111212222112121212211211222112112121111111111111111111111111", "positions_angstrom": [[1.488, 1.186, 7.299], [3.709, 1.322, 10.472], [5.208, 3.607, 6.643], [2.001, 6.512, 8.864], [0.108, 1.765, 7.993], [2.524, 10.424, 7.073], [0.636, 8.83, 12.786], [8.647, 6.862, 15.059], [10.402, 6.423, 11.565], [3.294, 0.534, 13.046], [5.721, 5.768, 17.305], [10.142, 4.735, 8.293], [2.964, 9.984, 8.592], [8.528, 7.266, 10.088], [5.001, 7.412, 11.711], [5.288, 5.767, 20.693], [0.076, 7.246, 5.499], [7.254, 9.158, 11.303], [6.92, 10.474, 6.511], [4.789, 9.517, 10.427], [5.449, 0.636, 6.845], [6.545, 5.991, 6.784], [3.672, 4.386, 13.184], [3.738, 6.014, 6.508], [5.057, 3.62, 8.259], [6.536, 3.699, 10.261], [7.717, 6.801, 6.028], [5.443, 2.107, 6.166], [2.614, 6.814, 5.675], [1.752, 9.341, 6.141], [2.576, 7.081, 10.281], [5.653, 4.68, 9.322], [9.348, 0.839, 7.484], [1.266, 7.563, 7.868], [2.578, 9.256, 14.949], [9.539, 5.99, 7.472], [3.376, 6.123, 8.093], [1.183, 6.622, 13.9], [9.04, 5.886, 10.829], [9.103, 8.836, 6.614], [3.814, 6.449, 11.141], [0.059, 1.634, 9.594], [10.342, 3.314, 7.513], [9.759, 9.692, 10.514], [7.156, 2.575, 17.065], [9.23, 7.217, 6.428], [4.016, 1.634, 12.038], [5.642, 8.881, 11.613], [4.565, 5.327, 10.286], [9.261, 4.732, 9.68], [9.963, 0.795, 10.859], [4.172, 0.146, 9.47], [1.867, 8.427, 16.195], [8.638, 2.473, 16.444], [8.016, 5.308, 11.932], [2.278, 6.806, 16.272], [0.124, 7.298, 12.928], [7.96, 9.428, 8.708], [3.352, 3.072, 12.315], [8.488, 1.237, 11.376], [6.523, 4.466, 6.217], [3.907, 4.44, 6.08], [3.986, 0.092, 6.325], [8.415, 8.867, 10.136], [1.427, 7.761, 6.251], [8.323, 10.082, 7.282], [3.054, 4.361, 14.661], [3.177, 5.686, 12.392], [5.176, 6.732, 6.318], [1.083, 5.178, 8.904], [6.45, 5.825, 8.435], [5.37, 0.556, 8.465], [7.39, 8.796, 20.277], [2.761, 8.83, 17.525], [7.216, 4.523, 22.552], [0.445, 6.327, 18.478], [4.41, 10.288, 14.746], [1.228, 3.314, 19.456], [7.217, 8.304, 23.931], [0.221, 7.057, 22.35], [3.716, 4.528, 22.562], [5.467, 5.639, 22.835], [3.714, 8.307, 23.937], [0.944, 0.798, 17.701], [5.467, 0.395, 22.844], [0.216, 4.528, 22.561], [8.966, 1.758, 24.324], [5.391, 0.567, 20.675], [1.965, 1.763, 24.331], [3.716, 3.059, 23.955], [5.466, 1.76, 24.321], [0.363, 7.248, 20.27], [5.395, 4.612, 19.075], [3.68, 3.639, 18.807], [1.966, 9.455, 24.368], [1.966, 4.207, 24.374], [5.631, 9.648, 13.036], [2.153, 0.664, 20.716], [8.963, 4.203, 24.373], [0.219, 9.782, 22.551], [3.709, 1.81, 22.368], [7.813, 2.633, 13.555], [1.965, 7.012, 24.315], [5.656, 1.754, 12.333], [7.215, 1.805, 22.366], [1.917, 5.745, 20.688], [3.374, 1.007, 18.437], [5.443, 8.398, 19.816], [7.535, 5.721, 14.866], [2.208, 1.959, 16.825], [0.996, 1.556, 15.101], [3.704, 7.058, 22.351], [1.851, 10.096, 18.982], [0.218, 8.305, 23.936], [5.468, 9.451, 24.363], [1.966, 0.401, 22.849], [7.216, 9.778, 22.545], [8.852, 7.573, 19.922], [3.717, 1.264, 15.717], [3.715, 9.782, 22.552], [4.33, 7.268, 16.876], [0.216, 3.058, 23.956], [3.828, 1.842, 20.173], [8.968, 7.008, 24.303], [-0.175, 3.53, 20.742], [8.966, 5.639, 22.835], [1.966, 5.645, 22.84], [3.9, 7.341, 20.334], [7.79, 9.01, 18.243], [5.469, 4.205, 24.374], [6.041, 3.183, 16.085], [8.268, 10.551, 20.544], [5.464, 7.011, 24.302], [0.218, 1.81, 22.369], [7.216, 3.056, 23.952], [9.795, 6.307, 16.091], [0.167, 8.922, 18.956], [8.965, 9.448, 24.361], [7.042, 3.457, 18.447], [5.82, 5.038, 15.338], [8.968, 0.395, 22.844], [0.603, 1.016, 11.99], [7.215, 7.051, 22.348], [1.983, 4.957, 18.656], [5.349, 4.437, 13.334], [9.281, 0.495, 13.995], [9.149, 7.406, 13.638], [3.646, 6.259, 18.636], [1.227, 5.213, 15.234], [5.172, 9.068, 16.375], [0.318, 8.765, 16.279], [1.107, 10.549, 13.599], [9.6, 2.382, 14.734], [5.532, 3.052, 20.413], [-0.132, 4.104, 14.308], [6.566, 0.338, 15.006], [1.6, 4.016, 16.862], [6.853, 1.082, 17.784], [9.508, 5.33, 20.751], [9.561, 7.851, 17.634], [7.427, 0.585, 13.02], [6.99, 9.833, 16.656], [2.186, 8.377, 20.31], [7.09, 1.746, 20.009], [6.889, 3.701, 12.161], [4.676, 6.635, 15.113], [8.092, 8.151, 15.953], [8.808, 2.573, 20.269]]}, "run_times": ["melt and quench of 2 cells with the learned potential PET-MAD, 64 runs (168 atoms): 2,034 to 7,077 s each on 4 vCPUs (AMD EPYC, Intel Xeon).", "r²SCAN relaxation, 127 runs (168 atoms): 129 to 1,223 s each on 16 vCPUs (AMD EPYC, Intel Xeon).", "HSE06 single point, 4 runs (168 atoms): 592 to 696 s each on 16 vCPUs (AMD EPYC, Intel Xeon)."]}